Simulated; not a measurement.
{"formula": "MoSe2", "space_group": "P6_3/mmc", "property": "the electronic and static permittivities, Born charges and optical vibrations at Γ", "method": {"name": "the dielectric response, starting from the crystal as relaxed in revPBE", "program": "our DFT code", "run_in": "revPBE", "as_run": ["Our DFT code calculated the response to a field and the vibrations at Γ by perturbation theory in revPBE, for the relaxed crystal. The k-mesh may be coarse for the vibrations. It wasn't refined further, since a small error in their forces would change the static permittivity by under 4%."], "by_quantity": ["birefringence: revPBE, of the electrons alone, at long wavelengths; in size", "refractive index: revPBE, of the electrons alone, at long wavelengths"], "in_general": "Perturbation theory gives the electronic permittivity and, except in most magnets, the Born charges. Where it can't take the ground state's functional, another stands in. Harmonic vibrations give the ions' part. Against measurements, r²SCAN's electronic permittivity was typically 5% off (HSE06's 2%), at worst 31% high or 66% low, and the top frequency 3%. Across 120 crystals, r²SCAN's static permittivity was typically 4% off below 20, and 21% above. Our DFT code gives the electrons' response and force constants. A repeat uses VASP. Our own scripts take slopes where runs give only forces or Berry phases, impose symmetry and sum rules, find the modes, and apply Gonze and Lee's formulas.", "caveats": ["In our tests r²SCAN's ε∞ was 7% above measurement in GaAs, but 29% in Cu₂O, whose band edge has d states."]}, "notes": ["Our DFT code calculated the response to a field and the vibrations at Γ by perturbation theory in revPBE, for the relaxed crystal. The k-mesh may be coarse for the vibrations. It wasn't refined further, since a small error in their forces would change the static permittivity by under 4%."], "caution": "Some of these results are doubtful; see the notes after them.", "values": {"electronic_permittivity": 8.56, "static_permittivity": 8.8, "refractive_index": 2.926, "birefringence": 1.871, "lowest_optical_vibration_at_Γ_in_cm⁻¹": 0, "highest_vibration_at_Γ_without_the_longitudinal_shift_in_cm⁻¹": 339, "highest_vibration_at_Γ_with_the_longitudinal_shift_in_cm⁻¹": 339}, "structure": {"cell": {"a": 3.342, "c": 19.193}, "sites": [["Mo", "2c", "1/3", "2/3", 0.25], ["Se", "4f", "1/3", "2/3", 0.663]], "relaxed_in": "revPBE", "starting_structure": "a calculated one from the Materials Project"}, "notes_on_the_results": {"notes": ["Electronic permittivity ε∞, with the ions held: 11.65 in the plane of a and b and 2.38 along c, with a mean of 8.56. Well below the gap and above the vibrations, the mean gives a refractive index of 2.926, and the birefringence is 1.871, with the lower index for a field along c. In revPBE, whose gaps are usually too narrow, the least direct gap is only 1.39 eV, so the index and the figures that follow from it may be too large. In our tests r²SCAN's ε∞ was 7% above measurement in GaAs, but 29% in Cu₂O, whose band edge has d states.", "Born charges in e, as means over directions: Mo −1.23 (principal values −1.72, −1.72 and −0.24), Se +0.61 (principal values +0.12, +0.86 and +0.86).", "Static permittivity, with the ions free and the cell held: 12.0 in the plane of a and b and 2.38 along c, with a mean of 8.80. Of the 0.24 that the ions add to the mean, 0.23 comes from the vibration at 274 cm⁻¹ (kinetic energy 62% Mo and 38% Se). No mean frequency of the polar vibrations is given, since the lowest vibration came out imaginary.", "Optical vibrations at Γ, without the longitudinal shift, in cm⁻¹: 0 (×2), 2, 160 (×2), 160 (×2), 233, 233, 274* (×2), 274 (×2), 339*, 339. Those marked * are infrared-active. The lowest one's kinetic energy is 62% Se and 38% Mo, and the highest one's 62% Mo and 38% Se. With the field that a long polar wave brings, the highest frequency in any direction is 339 cm⁻¹.", "The lowest frequency is too near zero to tell whether the crystal would distort, since for such a vibration a real one under 20 cm⁻¹ can't be told from an imaginary one."], "on_the_method": {"caveats": ["In revPBE, whose gaps are usually too narrow, the least direct gap is only 1.39 eV, so the index and the figures that follow from it may be too large.", "No mean frequency of the polar vibrations is given, since the lowest vibration came out imaginary.", "The lowest frequency is too near zero to tell whether the crystal would distort, since for such a vibration a real one under 20 cm⁻¹ can't be told from an imaginary one.", "Its layers, chains or molecules are all but unbound in this functional, so its volume probably depends on where the relaxation stopped."]}}, "run_times": {"this_calculation": ["Our DFT code, revPBE DFPT Γ-point phonons, permittivity and Born charges with their ground state (6 atoms, 162 k-points, 200-point k-mesh for the field's response in a reduced basis): 1.7 min on 4 vCPUs (AMD EPYC)."]}}